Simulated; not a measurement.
{"formula": "Ta2V4Au3C3", "space_group": "C2/c", "property": "Bader charges", "method": {"name": "r²SCAN, with Bader's analysis of the density", "program": "our DFT code", "known_error": "In our tests on over 100 crystals, our DFT code's and VASP's mean charges of an element differed by 0.01 e in the median, and by about 0.3 e at most, in perchlorates, where our DFT code's match a calculation with all the electrons."}, "notes": ["A Bader charge is not an oxidation state: in a salt it's usually smaller, and in an alloy it also counts how the atoms share the space.", "Our own script averages the atoms' charges, and gives any maximum of the density on a bond between two like atoms of a non-metal or metalloid to those atoms.", "Electrons between the atoms, as in an electride, count as an atom's unless the density has a maximum there.", "The values leave out spin–orbit coupling."], "structure": {"cell": {"a": 9.075, "b": 5.247, "c": 13.608, "beta": 102.83}, "sites": [["Ta", "8f", 0.0517, 0.0828, 0.9067], ["V", "8f", 0.109, 0.4159, 0.0775], ["V", "8f", 0.2246, 0.4169, 0.4224], ["Au", "4e", 0, 0.5462, 0.25], ["Au", "8f", 0.1856, 0.1029, 0.2502], ["C", "4c", 0.25, 0.25, 0], ["C", "8f", 0.0837, 0.251, 0.4999]], "relaxed_in": "r²SCAN", "starting_structure": "a calculated one from the Open Quantum Materials Database"}, "values": {"mean_charges_e": {"Ta": 1.68, "V": 1.33, "Au": -0.97, "C": -1.92}, "mean_basin_volumes_Å3": {"Ta": 12.7, "V": 9.1, "Au": 21.1, "C": 10.9}}, "ground_state": {"method": "r²SCAN", "program": "our DFT code", "energy_above_hull_meV_per_atom": 26, "magnetic_order": "none"}, "run_times": {"this_property": ["Our DFT code, r²SCAN single point with Bader charges (24 atoms, 300 k-points): 35 s on 16 vCPUs (AMD EPYC)."]}}